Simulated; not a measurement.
{"formula": "ZnCr2O4", "space_group": "Fd-3m", "property": "lattice thermal conductivity", "of": {"temperature_K": 300}, "method": {"name": "the phonons' Boltzmann equation with three-phonon, four-phonon and isotope scattering but none by spins, and wave-like tunnelling between branches, on forces from r²SCAN+U", "program": "The DFT code, phono3py 4.13 and FourPhonon 1.3, with our own scripts for the force constants", "known_error": "In our test of r²SCAN near 300 K on 44 crystals that are bonded in three dimensions, it lay typically 13% above single crystals' measured values and 50% above polycrystals', and one in ten was off by a factor of 2. None of those was a metal or a magnet, or held hydrogen."}, "notes": ["The crystal is taken as perfectly ordered, and any mixing of its elements on one kind of site, as in a solid solution, would usually lower the conductivity, and greatly if their masses differ widely.", "The conductivity is a mean over directions, for the perfect lattice as it is at 0 K, whether or not that survives to this temperature.", "The force constants were fitted to the forces in 22 randomly displaced supercells, with Born charges found by perturbation theory with PBEsol+U, on the crystal as relaxed in that, with a U of 2.8 eV on Cr.", "The strongest bonds set the cubic forces' share, which says little of a loosely held atom.", "The carriers' medians are weighted by the heat that each mode carries, and that of the free path needn't be the product of the other two. These medians follow whichever modes still carry the heat, so more scattering can raise them.", "Branches are counted from the lowest at each wavevector.", "The phonons' mesh has 729 wavevectors, and a listed mode's share of the heat is that of all its equivalent wavevectors together. The modes nearest Γ also stand for the longer waves that the mesh misses, so their shares, and those of the lowest frequencies, depend on the mesh.", "Tunnelling between branches is in the conductivity, and is left out of the shares of the heat and of the medians.", "The grains' walls are taken to scatter every phonon.", "The heat capacity and the diffusivity too are the vibrations' alone.", "Wavevectors q are in the reciprocal axes of the conventional cell.", "The remaining notes are on the crystal's structure and ground state.", "In our tests on oxides, the gap in r²SCAN with a U missed measured ones by 0.5 eV on average, and was about as often too wide as too narrow.", "r²SCAN+U can choose the wrong magnetic order, or give one to a crystal that really has none."], "caution": "The crystal's structure or ground state is in some doubt; see the notes after the results.", "structure": {"origin_choice": 2, "cell": {"a": 8.33}, "sites": [["Zn", "8a", 0.125, 0.125, 0.125], ["Cr", "16d", 0.5, 0.5, 0.5], ["O", "32e", 0.2612, 0.2612, 0.2612]], "relaxed_in": "r²SCAN+U (U = 1 eV on Cr)", "starting_structure": "a measured one from the Crystallography Open Database"}, "values": {"conductivity_W_per_m_K": 46, "isotopically_pure_conductivity_W_per_m_K": 48, "conductivity_in_100_nm_grains_W_per_m_K": 17, "frequency_below_which_heat_is_carried_in_100_nm_grains_cm-1": {"50%": 123, "90%": 274}, "percent_of_heat_by_the_lowest_three_branches_in_100_nm_grains": 60, "lattice_thermal_diffusivity_mm2_per_s": 16, "isochoric_heat_capacity_MJ_per_m3_K": 2.91, "heat_carriers": {"median_free_path_nm": 250, "median_speed_km_per_s": 3.8, "median_lifetime_ps": 57, "percent_of_heat_capacity_that_carries_half_the_heat": 0.83}, "frequency_below_which_heat_is_carried_cm-1": {"50%": 74, "90%": 234}, "percent_of_heat_by_frequency_cm-1": {"0 to 50": 19, "50 to 100": 45, "100 to 150": 18, "150 to 200": 2, "200 to 250": 8, "250 to 300": 4, "over 300": 3}, "percent_of_heat_by_branch": {"1": 27, "2": 35, "3": 21, "4": 1, "5": 0, "6": 0, "7 to 42": 16}, "modes_that_carry_the_most_heat": [{"branch": 3, "at": "q = (1/9, 1/9, 1/9)", "equivalent_wavevectors": 8, "frequency_cm-1": 60, "speed_km_per_s": 7.6, "lifetime_ps": 110, "percent_of_heat": 8.1}, {"branch": 2, "at": "q = (2/9, 2/9, 0)", "equivalent_wavevectors": 12, "frequency_cm-1": 52, "speed_km_per_s": 4.1, "lifetime_ps": 220, "percent_of_heat": 5.3}, {"branch": 2, "at": "q = (2/9, 0, 0)", "equivalent_wavevectors": 6, "frequency_cm-1": 37, "speed_km_per_s": 4.0, "lifetime_ps": 330, "percent_of_heat": 4.8}, {"branch": 1, "at": "q = (2/9, 0, 0)", "equivalent_wavevectors": 6, "frequency_cm-1": 37, "speed_km_per_s": 4.0, "lifetime_ps": 330, "percent_of_heat": 4.8}, {"branch": 2, "at": "q = (1/3, 1/9, 1/9)", "equivalent_wavevectors": 24, "frequency_cm-1": 58, "speed_km_per_s": 3.8, "lifetime_ps": 110, "percent_of_heat": 4.2}, {"branch": 1, "at": "q = (1/9, 1/9, 1/9)", "equivalent_wavevectors": 8, "frequency_cm-1": 28, "speed_km_per_s": 3.6, "lifetime_ps": 250, "percent_of_heat": 4.1}, {"branch": 2, "at": "q = (1/9, 1/9, 1/9)", "equivalent_wavevectors": 8, "frequency_cm-1": 28, "speed_km_per_s": 3.6, "lifetime_ps": 250, "percent_of_heat": 4.1}, {"branch": 1, "at": "q = (1/3, 1/9, 1/9)", "equivalent_wavevectors": 24, "frequency_cm-1": 56, "speed_km_per_s": 4.0, "lifetime_ps": 78, "percent_of_heat": 3.3}], "heat_capacity_weighted_anharmonic_linewidth_percent_of_frequency": 0.54, "cubic_forces_at_classical_thermal_displacements_percent_of_harmonic": 15, "four_phonon_percent_of_heat_carrying_phonons_scattering": 5, "tunnelling_percent_of_conductivity": 1}, "ground_state": {"method": "r²SCAN+U", "program": "dft", "energy_above_hull_meV_per_atom": 0, "magnetic_order": "antiferromagnetic"}, "notes_on_the_results": {"notes": ["The forces are those of the antiferromagnetic state that was calculated, at 0 K. Its spins then have less symmetry than the crystal, so the fit averages the force constants over their domains, and misses the harmonic forces by 5.0%. Heat that the spins carry is left out, and so is their scattering of phonons. That scattering would lower the lattice's part, above all where the spins are disordered. In our test at 300 K, MnF₂, MnO and MnTe, and NiO and Fe₂O₃ with a U, came out at 0.7 to 1.4 times their measured conductivities, but Cr₂O₃ at 3.4 times.", "The conductivity would be 5% higher without four-phonon scattering, and unchanged in the relaxation-time approximation.", "Our own correction for the longest sound waves, which phono3py's mesh samples poorly, gives 15% of the conductivity.", "By the fitted force constants, the lowest optical mode at Γ is 180 cm⁻¹, with 56% of its kinetic energy on Zn, 30% on Cr and 14% on O; and the lowest mode of the waves that double the cell, at L, is 108 cm⁻¹, moving the atoms mostly across the wavevector, with 45% of its kinetic energy on Cr, 30% on Zn and 25% on O.", "A separate calculation of its harmonic spectrum, by frozen waves, found no imaginary mode at its own wavevectors.", "The remaining notes are on the crystal's structure and ground state.", "In its magnetic order, a distortion strains the crystal by up to 0.3%, which is averaged out in the structure that is given."]}, "run_times": {"this_property": ["Drawing of randomly displaced supercells: 1 s on 4 vCPUs (AMD EPYC).", "r²SCAN+U single point, 26 runs (spin-polarised): from 19 s (112 atoms, 2 k-points) to 1.9 min (140 atoms, 6 k-points) on 16 vCPUs (AMD EPYC), summing to 22 min.", "PBEsol+U single point, 2 runs (28 atoms, spin-polarised): 18 s (36 k-points) and 33 s (150 k-points) on 4 vCPUs (AMD EPYC).", "PBEsol+U relaxation (28 atoms, 36 k-points, spin-polarised, 5 steps): 13 s on 16 vCPUs (AMD EPYC).", "PBEsol+U single point with band energies, 3 runs (28 atoms, 150 k-points, spin-polarised): from 20 s (bands at 19 k-points) to 38 s (bands at 65 k-points) on 16 vCPUs (AMD EPYC), summing to 86 s.", "PBEsol+U DFPT permittivity and Born charges with their ground state (28 atoms, 64 k-points, spin-polarised): 6.3 min on 16 vCPUs (AMD EPYC).", "phono3py and FourPhonon, phonon Boltzmann transport with three-phonon scattering and randomly sampled four-phonon processes, after a fit of force constants to given forces (14 atoms, 729 three-phonon q-points): 1.9 min on 16 vCPUs (AMD EPYC).", "Together these used 8.5 vCPU-hours."]}}